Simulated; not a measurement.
{"formula": "Sr2MgIn", "space_group": "P4/mmm", "property": "optical response and colour of a metal", "method": {"name": "r²SCAN", "program": "dft", "known_error": "In our tests on 21 metals, its reflectance near 633 nm missed the measured one by 4 percentage points in the median, but by 19 to 28 in copper, TiN and AuAl₂, and in an earlier test by 38 in VN."}, "notes": ["The spectrum is that of independent particles, without local fields or spin–orbit coupling. The free electrons' damping isn't calculated, but taken as 0.1 eV. The transitions between bands are smeared by 0.1 eV, and their lifetimes, which would smooth peaks and dips, are left out.", "A reflectance is a flat surface's at normal incidence, and the colour is that of its mirror reflection in daylight. They and ε are means over polarisations. The film is free-standing and has that mean ε, and the sunlight is AM1.5G. The sphere is far smaller than the wavelength, and a value for a range is a mean over photon energy.", "The lowest plasmon is taken as the first energy at which ε₁ rises through zero with an ε₂ under 2, or under 5 if that zero is sharp. The strongest peak of energy loss can lie far higher. Over 8 eV ε₁ often grazes zero, so the plasmon can be many eV wide, and another zero could have counted. Its energy hasn't been tested against measurement."], "structure": {"cell": {"a": 5.828, "c": 4.064}, "sites": [["Sr", "2e", 0, 0.5, 0.5], ["Mg", "1a", 0, 0, 0], ["In", "1c", 0.5, 0.5, 0]], "relaxed_in": "r²SCAN", "starting_structure": "a calculated one from the Alexandria database"}, "values": {"unscreened_plasma_energy_of_free_electrons_eV": 3.48, "least_unscreened_plasma_energy_over_polarisations_eV": 2.67, "polarisation_of_plasmon_and_onset": "along c", "lowest_plasmon_eV": 9.9, "interband_onset_eV": null, "reflectance_percent": {"450 nm": 62, "550 nm": 64, "633 nm": 59, "650 nm": 59}, "permittivity_at_633_nm": {"ε1": -6.1, "ε2": 16}, "interband_ε2": {"0.5 eV": 106, "0.75 eV": 42, "1 eV": 16, "1.25 eV": 12, "1.5 eV": 14, "2 eV": 16, "3 eV": 5.3, "5 eV": 2.2}, "plasmonic_quality_−ε1/ε2_at_633_nm": 0.37, "colour_CIELAB": {"L*": 84, "a*": -5, "b*": 1, "C*": 5}, "sunlight_absorbed_by_an_opaque_piece_percent": 36, "daylight_through_a_10_nm_film_percent": 30, "width_of_hyperbolic_range_eV": 0.0, "absorption_of_a_small_sphere_in_water_um2_per_um3": {"400 to 700 nm": 30, "700 to 1350 nm": 8.2}, "mean_interband_ε2_from_800_to_2500_nm": 33}, "ground_state": {"method": "r²SCAN", "program": "dft", "energy_above_hull_meV_per_atom": 39, "magnetic_order": "none"}, "notes_on_the_results": {"notes": ["The free electrons' plasma energy is 3.48 eV (2.7 across c and 4.7 along c). The plasmon is given for light polarised along c, where the crystal conducts best. That polarisation's ε₁ first rises through zero at 1.49 eV, but with an ε₂ of 14 that is too damped to count as a plasmon. The lowest zero that is sharp, or has little loss, is the plasmon at 9.90 eV.", "Up to 8 eV, the mean ε₂ of the transitions between bands has local peaks of 111 at 0.5 eV, 18 at 1.8 eV, 5.4 at 4.3 eV and 1.6 at 7.2 eV. For light polarised along c, the ε₂ of the transitions between bands is already over 1 at 0.3 eV, the lowest energy that is looked at, so no onset is given. A clear window, in which it stays under 1 just above the plasmon, is looked for only where the plasmon lies under 5 eV.", "Between 0.5 and 5 eV, a small sphere of it in water absorbs with its most prominent peak at 4.82 eV, where its cross-section for each volume is 189 μm² per μm³ and ε is −3.0 + 2.3i for the polarisation that absorbs most. The sphere's plasmon needs ε₁ near −3.5 and a small ε₂.", "From 0.3 eV, the lowest energy that is looked at, to 0.54 eV, ε₁ is negative for one polarisation and positive for another, and that is the widest of several such stretches. But to count as hyperbolic it has to be larger in size than ε₂ in both, and no such range is 0.05 eV wide. Within that stretch it comes nearest at 0.40 eV, where ε is 54 + 93i across c and −155 + 93i along c.", "The remaining notes are on the crystal's structure and ground state.", "The crystal's relaxation began in space group Pmm2 with 4 atoms in the primitive cell, and ended within 0.03 Å of the higher symmetry of space group P4/mmm.", "The crystal lies 39 meV per atom above another structure of this formula, one built by analogy with a form of Ba₂MgIn, in space group Cmcm."]}, "run_times": {"this_property": ["r²SCAN single point with independent-particle optics (4 atoms, 432 k-points, 48 empty bands, k·p interpolation between the k-points): 6.8 min on 4 vCPUs (Intel Xeon)."]}}